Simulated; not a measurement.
{"formula": "LaRhAl11", "space_group": "C2/m", "property": "plasma frequency and Fermi velocity", "method": {"name": "r²SCAN", "program": "The DFT code and BoltzTraP2 26.3.1", "known_error": "In our tests on 28 metals, its plasma frequencies missed the measured ones by 13% in the median and were mostly too high, most of all in the magnets Fe and FeSn, at 1.7 and 2.6 times the measured."}, "notes": ["BoltzTraP2 interpolated the bands from 5863 irreducible k-points. The sums over the Fermi surface are at 300 K, without spin–orbit coupling. The plasma frequency is Drude's, unscreened. All electrons are taken to have one mean free path λ, which isn't calculated. Correlations that make electrons heavier are left out."], "values": {"plasma_frequency_eV": 5.4, "rms_fermi_velocity_1e5_m_per_s": 7.15, "resistivity_times_mean_free_path_1e-16_ohm_m2": 13.1, "lowest_plasma_frequency_eV": 4.25, "highest_plasma_frequency_eV": 6.38, "resistivity_times_mean_free_path_along_best_axis_1e-16_ohm_m2": 9.81, "resistivity_times_mean_free_path_along_worst_axis_1e-16_ohm_m2": 18.8}, "structure": {"cell": {"a": 5.178, "b": 12.679, "c": 7.238, "beta": 110.25}, "sites": [["La", "2a", 0, 0, 0], ["Rh", "2d", 0, 0.5, 0.5], ["Al", "2c", 0, 0, 0.5], ["Al", "4e", 0.25, 0.25, 0], ["Al", "8j", 0.1114, 0.3892, 0.2329], ["Al", "8j", 0.1833, 0.1754, 0.3595]], "relaxed_in": "r²SCAN", "starting_structure": "a calculated one from the Alexandria database"}, "ground_state": {"method": "r²SCAN", "program": "dft", "energy_above_hull_meV_per_atom": 35, "magnetic_order": "none"}, "notes_on_the_results": {"notes": ["The plasma frequency is 6.38 eV at 11° from the normal to the ab plane, 5.36 at 11° from a and 4.25 along b, with a root mean square of 5.40. On their own k-mesh, these sums have 0.37 states per eV and atom at the Fermi level.", "The resistivity times λ is 9.81 × 10⁻¹⁶ Ω m² at 13° from the normal to the ab plane, 13.6 at 13° from a and 18.8 along b, with a harmonic mean of 13.1."]}, "run_times": {"this_property": ["r²SCAN single point with band energies, 13 runs (13 atoms, 240 k-points): from 9 s (bands at 114 k-points) to 30 s (bands at 1,466 k-points) on 16 vCPUs (AMD EPYC), summing to 4.0 min.", "BoltzTraP2, band interpolation and Boltzmann transport, 4 runs (13 atoms): from 7 s (7 bands, 114 irreducible k-points) to 21 s (8 bands, 2,051 irreducible k-points) on 4 vCPUs (Intel Xeon), summing to 45 s.", "BoltzTraP2, band interpolation and Boltzmann transport (13 atoms, 8 bands, 5,863 irreducible k-points): 85 s on 32 vCPUs (Intel Xeon).", "Together these used 1.9 vCPU-hours."]}}